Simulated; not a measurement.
{"formula": "Co2Si", "space_group": "Pnma", "property": "relaxed structure and ground state", "method": {"name": "PBEsol", "program": "dft", "in_general": "The crystal is relaxed with density functional theory in a plane-wave PAW code, using PBEsol, a GGA functional, with spin. DFT starts from a learned potential's guess (PET-MAD or PET-OMat) where that lies near the starting structure, and from the starting structure too where the guess goes far. A few collinear magnetic orders are tried wherever a moment survives, and the relaxation keeps the starting symmetry unless such an order lowers it. All this is at 0 K, for perfectly ordered crystals, without zero-point energy, spin–orbit coupling, a Hubbard U or long-range dispersion forces."}, "values": {"volume_Å3_per_atom": 10.25, "density_g_per_cm3": 7.88, "formation_energy_eV_per_atom": -0.536, "band_gap_eV": 0.0, "magnetic_order": "ferromagnetic", "net_spin_moment_μB_per_formula_unit": 0.42, "largest_atomic_spin_moment_μB": 0.29}, "structure": {"cell": {"a": 4.807, "b": 3.67, "c": 6.973}, "sites": [["Co", "4c", 0.0383, 0.25, 0.2189], ["Co", "4c", 0.1732, 0.25, 0.5651], ["Si", "4c", 0.1995, 0.25, 0.8949]], "relaxed_in": "PBEsol", "starting_structure": "a measured one from the Crystallography Open Database", "before_relaxation": {"space_group": "Pnma", "cell": {"a": 4.918, "b": 3.738, "c": 7.109}, "sites": [["Co", "4c", 0.038, 0.25, 0.218], ["Co", "4c", 0.174, 0.25, 0.562], ["Si", "4c", 0.202, 0.25, 0.889]]}}, "measured": ["Measured at an unlisted temperature: a = 4.918 Å, b = 3.738 Å and c = 7.109 Å (Wyckoff, Crystal Structures, volume 1, 1963; COD 9009209). The relaxed volume is 5.9% smaller. In the measured cell, the relaxed fractional coordinates put every atom within 0.05 Å of its measured place."], "notes_on_the_results": {"notes": ["Relaxed Co₂Si: space group Pnma, 12 atoms in the primitive cell, 10.25 Å³ per atom, 7.88 g/cm³", "Neighbours: Co1 has 5 Si (2 at 2.30, 1 at 2.39 and 2 at 2.54 Å) and 8 Co at 2.44 to 2.65 Å. Co2 has 5 Si at 2.27 to 2.55 Å and 8 Co at 2.50 to 2.65 Å. Si has 10 Co at 2.27 to 2.55 Å. The shortest Si–Si distance is 3.03 Å.", "Formation energy: −0.536 eV per atom, from ferromagnetic hcp Co (space group P6_3/mmc) and Si (space group Fd-3m).", "Magnetism: undecided, since the lowest states are too close to rank with confidence. One has no moments, and the results here are for another, which is ferromagnetic, with a net moment of 0.42 μB per formula unit (μ₀M = 0.158 T). The moments within atomic spheres, whose radii are about 0.4 of each atom's shortest bond and so grow with it, are Co1 0.29, Co2 0.17 μB. DFT often gives a metal weak moments that the real one lacks, so these may not be real.", "This is the lowest state found from seven collinear starts. On the structure relaxed from parallel spins, rougher runs with fewer k-points give the states these energies in meV per Co: parallel, 0; no moments, +3.1. With each relaxed and with the full k-points, the best other state lies 3.2 meV per Co higher.", "Band gap (PBEsol): none, so it is a metal. The density of states at the Fermi level, averaged over about 0.1 eV, is 0.84 per eV per atom. Its spin polarisation is 25%, in favour of the majority spin."]}, "run_times": {"this_calculation": ["PBEsol single point, 9 runs (12 atoms): from 7 s (280 k-points, light settings) to 32 s (280 k-points, spin-polarised, light settings) on 4 vCPUs, summing to 3.1 min.", "PBEsol single point (12 atoms, 700 k-points, spin-polarised): 10 s on 16 vCPUs (AMD EPYC).", "PBEsol relaxation, 2 runs (12 atoms): 7 s (700 k-points, 4 steps) and 15 s (320 k-points, spin-polarised, 6 steps) on 16 vCPUs.", "PBEsol single point with band energies (12 atoms, 700 k-points, bands at 310 k-points, spin-polarised): 24 s on 16 vCPUs (Intel Xeon).", "Together these used 27 vCPU-minutes."]}}